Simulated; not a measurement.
{"material": "amorphous SiO₂/largely crystalline HfO₂ with an oxide layer of 75% Zr and 25% Dy", "family": "dipole layers between amorphous silica and largely crystalline hafnia", "design": {"dopant": "Dy", "codopant": "Zr", "share": 75}, "added_cations_1e14_per_cm2": {"Dy": 1.81, "Zr": 5.44}, "method": "Learned potentials made this structure. NEP89 quenched the two films, and PET-MAD relaxed them, and then, with every mass set to 25 u, melted the middle of the stack at 5000 K, held it at 3200 K for 4.5 ps, cooled it to 1400 K in 9 ps and then to 100 K, and relaxed it. r²SCAN in our DFT code at 500 eV (PAW, Γ point, dipole correction) then relaxed it for up to 12 steps, towards 0.12 eV/Å. Atoms tagged 0 stayed where the potentials put them, and those tagged 2 moved as one body. The undoped stacks' and crystalline oxides' values were calculated beforehand in our DFT code, with the same PAW files. A threshold shift is the vacuum step of a blank, which is the same stack with a layer of HfO₂, less this stack's. The learned potential is poor for open 4f shells, so it melted Y in place of Dy, and only the DFT relaxation tells the two apart. There Dy is trivalent, with its 4f electrons held in the core, so their levels are left out of the gap.", "check_against_measurements": "This method missed its check: for six elements, differences between mean shifts were 0.32 V off, where 0.25 was allowed and predicting no change gives 0.44. That supports a large change's direction, and not its size. The other quantities are unchecked. Measured with Dy alone, in other stacks: about −0.25 V from a 1 nm cap, of which an unknown share reached the interface (Van Elshocht et al., Journal of Vacuum Science and Technology B 27, 209, 2009). No measured shift was compared for Zr.", "limits": "There is no silicon channel, gate metal or fixed charge, and the layer was put at the interface by hand. The potentials have no explicit long-range electrostatics. PET-MAD's energies favour large dipoles more than r²SCAN's do, so it probably exaggerates differences between layers. The slab's free faces can set its gap. The melt's height is fixed by an assumed volume for each oxide, which the added thickness mostly repeats.", "note": "This is one small glass. Its step scatters from glass to glass by 0.6 to 1.2 V, depending on the layer, so only the mean of many is a prediction. A state's shares are as our DFT code divides it among the atoms, and another division would give other shares.", "caution": "Some of these results are doubtful; see the notes after them.", "zero_of_the_shifts": "The blank only adds HfO₂ to HfO₂, which should shift nothing, yet its vacuum step lies 0.26 ± 0.05 V from that of the stack with no layer, for an unknown cause. So the zero of these shifts is unsure by about that much, and those from the blank were mostly more negative than the measured ones. This layer's mean shift is negative from the blank and positive from the stack with no layer, so the calculation doesn't show which way it moves a threshold.", "threshold_shift_of_all_cells_V": {"mean": -0.199, "standard_error": 0.063, "cells": 128, "mean_from_the_stack_with_no_layer": 0.065}, "r2SCAN": {"vacuum_step_hafnia_less_silica_eV": -1.629, "slab_gap_eV": 4.07, "highest_filled_state_shares": {"O": 0.95, "Si": 0.0, "Hf": 0.04, "Zr": 0.0, "Dy": 0.0}, "lowest_empty_state_shares": {"O": 0.36, "Si": 0.01, "Hf": 0.13, "Zr": 0.5, "Dy": 0.0}, "threshold_shift_V": -0.073, "largest_force_left_eV_per_angstrom": 0.106, "dopants": {"Dy": {"effective_coordination_number": 5.36, "oxygen_bond_angstrom": 2.228, "share_of_its_oxygens_on_Si": 0.42, "share_of_its_oxygens_on_Hf": 0.67}, "Zr": {"effective_coordination_number": 5.27, "oxygen_bond_angstrom": 2.085, "share_of_its_oxygens_on_Si": 0.39, "share_of_its_oxygens_on_Hf": 0.52}}, "Si_O_Si_bridges": 42, "oxygens_on_one_Si": 12, "O_O_bonds": 0}, "structure_from_the_learned_potentials": {"cell_angstrom": [10.5, 10.5, 29.0], "elements": "O O O O O Si Si Si Si O Si Si O O O O O O O O Si Si O O Si Si O O O O Si O O Si Si O O Si O O Si Si Si Si O Si O O O O O O Si Si O O O Si O O O O O Si O O O O O Si O O Hf O Hf Hf Hf Hf O O O O O O O O O O O Hf O O O O O O O O O O O O O O Hf Hf Hf O O O O O Hf Hf Hf O O O O O Hf Hf Hf Hf Hf Hf O Hf O Hf Hf O O O O O Hf Hf O O Hf O O O O O O Zr Zr Dy O Zr Zr O O O O O O O Zr O Dy O O O Zr", "tags": "01101001111001001110010101100011110000111111101110000111000000000011100122111121112121122122212112121221121221212121121212212222112211112122211211111111111111111111111", "positions_angstrom": [[1.5, 6.109, 8.561], [0.145, 1.447, 14.031], [9.185, 0.541, 9.736], [9.453, 1.032, 5.234], [10.286, 9.873, 12.246], [4.208, 8.184, 6.24], [9.647, 2.476, 6.029], [9.295, 5.087, 11.076], [0.919, 8.896, 11.572], [6.056, 1.143, 14.639], [6.831, 4.242, 9.393], [3.072, 6.487, 8.428], [7.533, 4.379, 7.931], [10.416, 4.031, 11.661], [8.498, 3.562, 5.616], [2.8, 2.696, 7.554], [2.029, 1.375, 9.728], [8.636, 1.262, 12.19], [3.555, 7.277, 14.006], [9.347, 2.106, 7.592], [7.524, 4.675, 6.344], [9.596, 0.457, 13.242], [7.769, 8.031, 7.673], [3.636, 6.784, 9.914], [6.704, 9.218, 7.703], [0.198, 6.992, 8.981], [9.135, 6.131, 12.315], [3.265, 4.152, 5.469], [8.193, 6.123, 5.96], [9.105, 8.671, 5.433], [2.607, 1.082, 11.202], [3.871, 6.123, 16.736], [7.673, 9.372, 11.193], [7.008, 10.31, 14.868], [9.963, 10.041, 5.746], [0.976, 9.902, 5.226], [5.645, 8.907, 6.518], [2.952, 1.328, 8.418], [4.167, 1.633, 11.119], [8.571, 10.326, 14.32], [3.535, 5.739, 13.452], [6.145, 8.916, 10.779], [8.081, 0.423, 10.913], [4.908, 6.272, 10.757], [9.732, 5.97, 9.776], [2.338, 2.895, 5.997], [7.396, 10.218, 16.461], [5.994, 8.984, 9.158], [7.995, 4.22, 10.548], [3.351, 7.867, 7.593], [0.69, 3.065, 5.865], [9.98, 10.101, 7.368], [4.397, 5.188, 6.107], [5.278, 1.573, 9.91], [6.701, 1.056, 10.404], [4.206, 5.496, 12.011], [5.934, 4.643, 5.904], [2.359, 10.478, 5.841], [3.961, 5.355, 7.676], [3.424, 9.337, 5.42], [2.252, 0.192, 7.474], [2.692, 1.472, 5.247], [4.458, 0.77, 8.682], [8.807, 7.499, 6.566], [10.143, 7.243, 7.429], [4.354, 6.725, 5.492], [0.582, 8.25, 10.058], [5.745, 3.027, 9.364], [5.866, 5.47, 9.767], [9.003, 0.622, 8.15], [7.481, 0.161, 7.72], [2.262, 9.966, 11.579], [4.02, 4.94, 23.345], [5.17, 3.189, 23.77], [8.347, 8.245, 19.616], [5.618, 3.435, 18.505], [0.521, 6.686, 18.034], [9.329, 10.108, 17.138], [10.42, 3.199, 23.774], [1.547, 10.192, 20.18], [1.81, 6.64, 19.926], [1.469, 3.146, 20.018], [2.728, 3.196, 23.72], [9.584, 6.552, 19.671], [5.491, 4.94, 21.956], [1.809, 4.74, 17.991], [1.973, 8.193, 17.847], [5.49, 8.442, 21.953], [10.417, 10.198, 23.769], [1.734, 1.101, 15.724], [7.975, 10.196, 23.719], [8.017, 8.446, 21.762], [5.491, 1.443, 21.951], [6.579, 1.656, 18.231], [2.725, 10.193, 23.716], [9.107, 10.18, 19.203], [9.894, 4.49, 14.414], [2.769, 1.448, 21.761], [3.832, 10.379, 19.021], [2.768, 8.447, 21.757], [9.411, 1.636, 17.669], [5.167, 10.192, 23.766], [5.165, 6.69, 23.768], [9.697, 4.895, 17.611], [5.484, 6.8, 18.055], [1.356, 10.198, 22.243], [2.647, 1.336, 19.611], [8.018, 4.944, 21.764], [10.416, 6.695, 23.77], [4.471, 3.375, 16.805], [7.974, 6.699, 23.719], [2.962, 9.98, 15.192], [6.609, 3.192, 22.244], [8.119, 1.476, 19.561], [1.359, 3.199, 22.245], [4.747, 8.442, 16.882], [6.994, 6.609, 20.132], [8.02, 1.448, 21.763], [4.59, 7.857, 19.431], [7.977, 3.196, 23.721], [2.876, 4.751, 19.708], [4.018, 8.441, 23.342], [9.268, 8.445, 23.347], [8.264, 4.995, 19.606], [6.605, 6.692, 22.245], [9.271, 4.945, 23.348], [2.724, 6.697, 23.712], [4.023, 1.442, 23.345], [4.673, 5.221, 19.106], [0.283, 3.088, 18.108], [6.606, 10.194, 22.244], [0.24, 8.447, 21.957], [3.996, 2.883, 19.58], [9.338, 3.212, 19.64], [3.072, 2.497, 14.837], [6.864, 3.339, 20.141], [9.272, 1.448, 23.348], [2.821, 8.618, 19.638], [0.241, 1.451, 21.957], [2.769, 4.942, 21.759], [1.354, 6.696, 22.241], [9.724, 8.183, 17.788], [1.293, 6.439, 15.96], [0.24, 4.946, 21.955], [4.319, 4.762, 14.475], [1.054, 7.715, 12.672], [8.886, 6.728, 15.2], [10.354, 6.452, 13.863], [0.809, 3.312, 13.26], [5.802, 9.988, 18.172], [6.172, 9.093, 14.292], [8.514, 4.933, 15.87], [2.64, 4.508, 15.998], [5.862, 7.416, 11.368], [1.983, 5.096, 13.691], [1.778, 1.543, 17.792], [6.961, 3.884, 15.253], [6.825, 10.214, 20.136], [7.002, 5.021, 17.887], [7.065, 8.141, 18.125], [3.015, 7.924, 16.084], [0.401, 10.18, 16.044], [4.292, 9.35, 13.412], [5.024, 9.774, 11.504], [1.94, 2.075, 12.243], [1.0, 3.187, 16.066], [5.216, 2.946, 15.003]]}, "structure_after_r2SCAN": {"cell_angstrom": [10.5, 10.5, 29.0], "elements": "O O O O O Si Si Si Si O Si Si O O O O O O O O Si Si O O Si Si O O O O Si O O Si Si O O Si O O Si Si Si Si O Si O O O O O O Si Si O O O Si O O O O O Si O O O O O Si O O Hf O Hf Hf Hf Hf O O O O O O O O O O O Hf O O O O O O O O O O O O O O Hf Hf Hf O O O O O Hf Hf Hf O O O O O Hf Hf Hf Hf Hf Hf O Hf O Hf Hf O O O O O Hf Hf O O Hf O O O O O O Zr Zr Dy O Zr Zr O O O O O O O Zr O Dy O O O Zr", "tags": "01101001111001001110010101100011110000111111101110000111000000000011100122111121112121122122212112121221121221212121121212212222112211112122211211111111111111111111111", "positions_angstrom": [[1.5, 6.109, 8.561], [0.065, 1.054, 13.966], [9.166, 0.561, 9.739], [9.453, 1.032, 5.234], [10.278, 9.708, 12.013], [4.208, 8.184, 6.24], [9.647, 2.476, 6.029], [9.294, 4.925, 10.989], [0.955, 8.725, 11.488], [6.318, 0.62, 14.35], [6.81, 4.233, 9.367], [3.072, 6.487, 8.428], [7.533, 4.379, 7.931], [10.353, 3.801, 11.556], [8.498, 3.562, 5.616], [2.8, 2.696, 7.554], [2.049, 1.333, 9.749], [8.55, 1.031, 12.257], [3.582, 6.724, 13.754], [9.347, 2.106, 7.592], [7.524, 4.675, 6.344], [9.563, 0.099, 13.13], [7.769, 8.031, 7.673], [3.62, 6.764, 9.915], [6.704, 9.218, 7.703], [0.162, 6.9, 8.953], [9.146, 5.979, 12.204], [3.265, 4.152, 5.469], [8.193, 6.123, 5.96], [9.105, 8.671, 5.433], [2.626, 0.942, 11.209], [3.772, 5.569, 16.309], [7.632, 9.3, 11.065], [7.074, 9.703, 14.616], [9.963, 10.041, 5.746], [0.976, 9.902, 5.226], [5.645, 8.907, 6.518], [2.952, 1.328, 8.418], [4.147, 1.627, 11.137], [8.684, 9.699, 14.156], [3.599, 5.198, 13.203], [6.086, 8.892, 10.712], [8.028, 0.369, 10.866], [4.914, 6.185, 10.669], [9.722, 5.805, 9.679], [2.338, 2.895, 5.997], [7.408, 9.597, 16.209], [5.93, 8.93, 9.109], [7.946, 4.1, 10.521], [3.351, 7.867, 7.593], [0.69, 3.065, 5.865], [9.98, 10.101, 7.368], [4.397, 5.188, 6.107], [5.248, 1.593, 9.918], [6.695, 1.1, 10.376], [4.287, 5.147, 11.744], [5.934, 4.643, 5.904], [2.359, 10.478, 5.841], [3.961, 5.355, 7.676], [3.424, 9.337, 5.42], [2.252, 0.192, 7.474], [2.692, 1.472, 5.247], [4.458, 0.77, 8.682], [8.807, 7.499, 6.566], [10.143, 7.243, 7.429], [4.354, 6.725, 5.492], [0.558, 8.129, 10.0], [5.653, 3.085, 9.396], [5.991, 5.594, 9.658], [9.003, 0.622, 8.15], [7.481, 0.161, 7.72], [2.306, 9.782, 11.473], [4.07, 4.334, 22.978], [5.22, 2.583, 23.403], [8.325, 7.712, 19.234], [5.641, 2.865, 18.217], [0.519, 6.178, 17.686], [9.399, 9.558, 16.744], [10.47, 2.592, 23.407], [1.563, 9.613, 19.813], [1.839, 6.041, 19.588], [1.465, 2.576, 19.639], [2.778, 2.59, 23.354], [9.6, 6.007, 19.336], [5.541, 4.334, 21.589], [1.839, 4.168, 17.565], [1.992, 7.629, 17.57], [5.54, 7.836, 21.586], [10.467, 9.592, 23.402], [1.774, 0.574, 15.323], [8.025, 9.59, 23.352], [8.067, 7.84, 21.395], [5.541, 0.837, 21.584], [6.58, 1.066, 17.92], [2.775, 9.587, 23.349], [9.147, 9.658, 18.804], [9.868, 4.341, 14.291], [2.819, 0.842, 21.394], [3.816, 9.828, 18.632], [2.818, 7.841, 21.39], [9.462, 1.089, 17.221], [5.217, 9.586, 23.399], [5.215, 6.084, 23.402], [9.72, 4.385, 17.261], [5.416, 6.239, 17.643], [1.406, 9.592, 21.876], [2.616, 0.765, 19.219], [8.068, 4.338, 21.397], [10.466, 6.089, 23.403], [4.782, 2.961, 16.419], [8.023, 6.093, 23.352], [2.998, 9.423, 14.811], [6.659, 2.586, 21.877], [8.154, 0.905, 19.178], [1.409, 2.593, 21.878], [4.691, 7.883, 16.526], [7.027, 6.014, 19.795], [8.07, 0.842, 21.396], [4.647, 7.332, 19.062], [8.027, 2.59, 23.354], [2.849, 4.179, 19.325], [4.068, 7.835, 22.975], [9.318, 7.839, 22.98], [8.301, 4.46, 19.266], [6.655, 6.086, 21.878], [9.321, 4.339, 22.981], [2.774, 6.091, 23.345], [4.073, 0.836, 22.978], [4.645, 4.662, 18.724], [0.273, 2.574, 17.696], [6.656, 9.588, 21.877], [0.29, 7.841, 21.59], [3.983, 2.3, 19.179], [9.368, 2.637, 19.224], [3.401, 1.787, 14.807], [6.923, 2.771, 19.791], [9.322, 0.841, 22.981], [2.868, 8.056, 19.297], [0.291, 0.845, 21.591], [2.819, 4.336, 21.392], [1.404, 6.09, 21.874], [9.707, 7.659, 17.499], [1.047, 6.295, 15.609], [0.289, 4.34, 21.588], [4.45, 4.141, 14.076], [1.076, 7.581, 12.625], [8.673, 6.495, 15.025], [10.255, 6.349, 13.832], [0.619, 3.045, 13.222], [5.794, 9.381, 17.825], [6.189, 8.56, 14.002], [8.374, 4.657, 15.662], [2.917, 3.76, 15.674], [5.663, 7.43, 11.392], [2.097, 4.552, 13.547], [1.796, 1.085, 17.376], [7.093, 3.453, 14.816], [6.891, 9.555, 19.76], [7.03, 4.497, 17.531], [7.041, 7.503, 17.755], [2.908, 7.456, 15.719], [0.568, 9.557, 15.778], [4.292, 8.771, 13.11], [5.046, 9.826, 11.447], [1.911, 1.777, 12.354], [1.109, 2.71, 15.522], [5.453, 2.382, 14.585]]}, "notes_on_the_results": {"known_limit": "Where our DFT code holds a lanthanide's 4f shell in the core, it uses pslibrary's PAW files with an added f projector. That projector was set by agreement with VASP, so a repeat in VASP isn't wholly independent. "}, "run_times": ["melt and quench of 2 cells with the learned potential PET-MAD, 64 runs (167 atoms): 2,020 to 5,222 s each on 4 vCPUs (AMD EPYC, Intel Xeon).", "r²SCAN relaxation in our DFT code, 128 runs (167 atoms): 122 to 805 s each on 16 vCPUs (AMD EPYC, Intel Xeon).", "HSE06 single point in our DFT code, 4 runs (167 atoms): 458 to 646 s each on 16 vCPUs (AMD EPYC)."]}